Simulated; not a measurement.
{"formula": "Ba8As5Te", "space_group": "I-4", "property": "relaxed structure and formation energy", "method": {"name": "r²SCAN+rVV10", "program": "dft"}, "notes": ["A learned potential took the relaxation's first steps, and DFT finished it. No distortion of lower symmetry was looked for, except any that an order of spins or orbitals brings, so the crystal may be unstable against one.", "The values with spin–orbit coupling rest on a further run, with no atom moved. All the others leave it out.", "The hull is built from a list of measured and predicted phases of these elements, in the same method. Most of those were relaxed by a learned potential and then loosely by DFT, which in a few left the potential's cell as it was.", "The states at the Fermi level are averaged over about 0.1 eV.", "A label such as Ba1 counts that element's sites, in the structure's order.", "The formation energy is relative to bcc Ba, grey As and trigonal Te.", "Our list of phases has no other structure of this formula, so none was compared."], "caution": "Some of these results are doubtful; see the notes after them.", "structure": {"cell": {"a": 10.023, "c": 9.965}, "sites": [["Ba", "8g", 0.0688, 0.3157, 0.9397], ["Ba", "8g", 0.0743, 0.1706, 0.3074], ["As", "2a", 0, 0, 0], ["As", "8g", 0.1281, 0.2479, 0.6233], ["Te", "2c", 0, 0.5, 0.25]], "relaxed_in": "r²SCAN+rVV10", "before_relaxation": {"source": "a guess, made by putting other elements into another crystal's structure, and relaxing or resizing it with learned potentials", "space_group": "I-4", "cell": {"a": 10.077, "c": 10.029}, "sites": [["Ba", "8g", 0.066, 0.3114, 0.936], ["Ba", "8g", 0.0713, 0.1723, 0.3108], ["As", "2a", 0, 0, 0], ["As", "8g", 0.1294, 0.2476, 0.6224], ["Te", "2c", 0, 0.5, 0.25]]}}, "values": {"formation_energy_eV_per_atom": -1.468, "energy_above_hull_meV_per_atom": 1, "cohesive_energy_eV_per_atom": 4.01, "band_gap_eV": 0.0, "states_at_fermi_level_per_eV_per_atom": 0.84, "unenhanced_sommerfeld_coefficient_mJ_per_K2_per_mol_of_atoms": 1.97, "density_g_per_cm3": 5.31, "volume_Å3_per_atom": 35.75, "magnetic_order": "none", "formation_energy_with_spin_orbit_eV_per_atom": -1.47, "band_gap_with_spin_orbit_eV": 0.0, "states_at_fermi_level_with_spin_orbit_per_eV_per_atom": 0.68, "dimensions_of_bonding": 3, "is_polar": false, "nearest_neighbours_Å": {"Ba–As": 3.28, "Ba–Te": 3.43}, "neighbours": {"Ba1": "5 As at 3.28 to 3.68 Å and 1 Te at 3.67 Å [BaAs₅Te octahedron, uneven bonds, angles 79 to 108°]", "Ba2": "5 As at 3.29 to 3.60 Å and 1 Te at 3.43 Å [BaAs₅Te octahedron, angles 81 to 109°]", "As1": "8 Ba (4 at 3.29 and 4 at 3.59 Å)", "As2": "8 Ba at 3.28 to 3.68 Å", "Te": "8 Ba (4 at 3.43 and 4 at 3.67 Å)"}, "shortest_distances_of_other_pairs_Å": {"Ba–Ba": 3.73}, "lowest_mixture_of_other_formulas": [{"formula": "Ba3As2", "space_group": "I-42d", "share_of_atoms": 0.536, "formation_energy_eV_per_atom": -1.353, "structure_is_by_analogy": true}, {"formula": "Ba5As4", "space_group": "Cmce", "share_of_atoms": 0.321, "formation_energy_eV_per_atom": -1.375, "structure_is_by_analogy": true}, {"formula": "BaTe", "space_group": "Fm-3m", "share_of_atoms": 0.143, "formation_energy_eV_per_atom": -2.114, "structure_is_from": "the Materials Project"}], "energy_above_that_mixture_meV_per_atom": 1}, "notes_on_the_results": {"notes": ["Through its 5 As and 1 Te, each Ba shares faces with 5 Ba, edges with 6 Ba, and corners with 15 Ba (Ba–As/Te–Ba 129 to 163°).", "The relaxed crystal is itself among the listed phases, one built by analogy with a form of Sr₈As₅Te.", "Weak moments appear on a coarse mesh of k-points, but the finest leaves only a net 0.17 μB in its cell of 14 atoms, which counts as a trace.", "Its Fermi level lies about 0.2 eV below a gap of about 1.4 eV, with 1 hole between them for every 14 atoms.", "Spin–orbit coupling's change in the states at the Fermi level is so large that it may come from a sharp peak in the density of states, and is then unreliable."], "on_the_method": {"known_error": "On compounds with a large volume per atom in our tests, it missed measured formation enthalpies by 0.06 eV per atom and volumes by 1.7% on average. Its competing phases and elements may have used any of our builds. Put on one zero, their energies agreed within 0.13 meV per atom in nine of ten, but about one magnetic run in fifty ended in another state."}}, "run_times": {"relaxation_and_ground_state": ["The learned potential PET-MAD, first guess at the structure, which DFT may not use (14 atoms): 10 s on 4 vCPUs (Intel Xeon).", "r²SCAN+rVV10 single point, 2 runs (14 atoms): 16 s (3×3×3 k-mesh, spin-polarised) and 17 s (4×4×4 k-mesh, light settings) on 4 vCPUs (AMD EPYC).", "r²SCAN+rVV10 single point, 2 runs (14 atoms, 4×4×4 k-mesh, spin-polarised, light settings): 11 to 12 s each on 16 vCPUs (AMD EPYC).", "r²SCAN+rVV10 relaxation, 4 runs (14 atoms): from 20 s (192 k-points, 2 steps) to 45 s (192 k-points, spin-polarised, 2 steps) on 16 vCPUs (AMD EPYC), summing to 2.4 min.", "r²SCAN+rVV10 single point with band energies (14 atoms, 96 k-points, bands at 89 k-points): 35 s on 16 vCPUs (AMD EPYC).", "r²SCAN+rVV10 single point with density of states (14 atoms, 32 k-points, 256-point k-mesh for the density of states): 19 s on 16 vCPUs (AMD EPYC).", "r²SCAN+rVV10+SOC single point with density of states (14 atoms, 32 k-points, 256-point k-mesh for the density of states): 48 s on 16 vCPUs (AMD EPYC).", "Together these used 74 vCPU-minutes."]}}